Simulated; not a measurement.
{"formula": "FePd6Al", "space_group": "Cmmm", "property": "magnetocrystalline anisotropy and orbital moments", "method": {"name": "r²SCAN with spin–orbit coupling, in the projected form, by second variation, summed by tetrahedra", "program": "dft", "known_error": "On 20 ferromagnetic metals in our tests, given their measured structures and orders, it had the measured easy direction for 16 and the anisotropy constant within a factor of two for 10, but another order can reverse its sign. r²SCAN has no unique form for spins that can tilt. On 60 random magnets with small cells, in the DFT code but with smearing, older PAW data and coarser k-meshes, the spin–orbit part in its multicollinear form, which we trust less, differed from the projected form's by a median of 21%, and had the other sign for 6. In the projected form, second variation came within 10% of self-consistent runs for 56 of the 58 of those that had both."}, "notes": ["The anisotropy is for 0 K, and includes the dipolar energy. We haven't tested the orbital moments against measurements.", "An element's sites are numbered as they come in the structure.", "The remaining notes are on the crystal's structure and ground state.", "r²SCAN puts the magnetic metals Cr, Fe and Co too low in energy beside many of their compounds, so one that has been made can seem unstable, most of all where that element is among its competing phases.", "r²SCAN can give a metal moments that are too large, or that the real one lacks, and can choose the wrong order."], "caution": "Some of these results are doubtful; see the notes after them.", "structure": {"cell": {"a": 7.46, "b": 7.769, "c": 4.009}, "sites": [["Fe", "2a", 0, 0, 0], ["Pd", "4e", 0.25, 0.25, 0], ["Pd", "4h", 0.2943, 0, 0.5], ["Pd", "4j", 0, 0.208, 0.5], ["Al", "2b", 0.5, 0, 0]], "relaxed_in": "r²SCAN", "starting_structure": "a calculated one from the Alexandria database"}, "values": {"anisotropy_constant_MJ_per_m3": 0.018, "anisotropy_energy_meV_per_magnetic_atom": 0.013, "easy_axis": "a", "hard_axis": "b", "direction_is_clear_of_the_k_point_error": false, "spin_magnetisation_T": 0.43, "orbital_moments_μB": {"spins along a": {"Fe": 0.056, "Pd1": 0.018, "Pd2": 0.007, "Pd3": 0.027}, "spins along c": {"Fe": 0.06, "Pd1": 0.012, "Pd2": 0.006, "Pd3": 0.024}}}, "ground_state": {"method": "r²SCAN", "program": "dft", "energy_above_hull_meV_per_atom": 25, "magnetic_order": "ferromagnetic"}, "notes_on_the_results": {"notes": ["Spin–orbit coupling is added to the collinear state by second variation. In r²SCAN the spin moments within atomic spheres are Fe 3.54, Pd1 0.16, Pd2 0.07, Pd3 0.25 μB.", "The easiest direction comes out as a. Spins along c cost 0.0134 meV per magnetic atom more, and along b, the hardest, 0.0816. The barrier between the first two is K = 0.0185 MJ/m³, to within about 0.0238 from the k-points and how they are summed. K is too near its error, so which direction is easier isn't settled.", "In meV per magnetic atom, the energy along c less that along a is made of +0.0385 from spin–orbit coupling in second variation with smearing, +0.0000 from removing the smearing and −0.0251 from the dipolar fields between the atoms (without a sample's shape). Half the change in each element's spin–orbit energy is Fe +0.1140, Pd −0.0806, Al +0.0004. That splits what two elements cause together equally between them, and would add up to the first part if second order were exact.", "Orbital moments are means over a site's atoms, projected on orthogonalised (Löwdin) atomic orbitals, in second variation, and positive where parallel to the atom's spin.", "The anisotropy field 2|K|/M would be 0.108 T and the hardness 0.35, but no field, magnetic hardness or energy product is given as a value, since K's sign isn't settled.", "The elements' parts nearly cancel, so second variation may be far off a self-consistent result.", "The dipolar part is summed over the spin density of the run without spin–orbit coupling. It leaves out each atom's field on itself, taking an atom to be all the points that lie nearest to it. With touching spheres as the atoms, it would be −0.0235 meV per magnetic atom, in place of −0.0251.", "In its projected form, r²SCAN sees the spin density only along the direction that is being tested, so a tilt of the spins away from that direction has no exchange field.", "The finest k-mesh has 3,528 points. The directions' energies are summed on it by tetrahedra, which have no smearing but converge more slowly with the k-mesh. The density, the spin and orbital moments and the elements' shares have a Gaussian smearing of 0.1 eV. The PAW data and the cutoff, of 561 eV, are the defaults of the DFT code."]}, "run_times": {"this_property": ["r²SCAN single point (8 atoms, 441 k-points, spin-polarised): 32 s on 4 vCPUs (Intel Xeon).", "NumPy and SciPy, dipolar sum over the spin density: 4 s on 4 vCPUs (Intel Xeon).", "r²SCAN single point with force-theorem magnetic anisotropy, continued from the converged state (8 atoms, 441 k-points, 3,528-point k-mesh for the non-self-consistent bands, spin-polarised): 4.9 min on 4 vCPUs (Intel Xeon).", "Together these used 22 vCPU-minutes."]}}